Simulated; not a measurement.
{"formula": "Ba2Cu3O4Cl2", "space_group": "I4/mmm", "property": "formation and cohesive energy", "units": {"formation energy": "eV per atom", "cohesive energy": "eV per atom"}, "notes": ["The measured volume is a single paper's, mostly at room temperature, and other papers' can differ from it by 1 or 2%.", "These energies are for 0 K, without zero-point motion, and without spin–orbit coupling unless their method names it.", "The starting structure is a measured one from the Crystallography Open Database, with 11 atoms in the primitive cell.", "The ground states with a U are in r²SCAN+U (U = 3 eV on Cu).", "Each ground state has the lowest of a few collinear magnetic orders, which needn't be the real crystal's.", "A method without structure_from relaxed the crystal itself. Its time sums all of its runs on this crystal, with any search of magnetic orders. A method with structure_from starts from that ground state, whose runs its time leaves out, and so does one with relaxed_again_from, which then relaxes the crystal by its own method. Runs on elements and free atoms, which many crystals share, are mostly left out too. Machines differ, so like runs' times can differ severalfold. K-points are counted before symmetry."], "notes_on_several_methods": [{"methods": ["LDA", "BLYP", "PBE", "PBEsol", "revPBE", "RPBE", "BEEF-vdW", "optB86b-vdW", "optB88-vdW", "PBE+D3", "rev-vdW-DF2", "revPBE+D3", "rVV10", "vdW-DF-cx", "vdW-DF2", "vdW-DF3-opt2", "revTPSS", "r²SCAN", "r²SCAN+D3", "r²SCAN+D4", "r²SCAN+rVV10", "SCAN"], "note": "The ground state's runs didn't search the filling of the open d or f shell, so a state of lower energy, perhaps with a gap, may have been missed."}], "calculated": {"the local density approximation": [{"method": "LDA", "program": "our DFT code", "notes": ["Its PAW files were made for PBE, and in tests two programs' LDA formation energies typically differed by 0.01 eV per atom, and by 0.02 in oxides."], "values": {"formation energy": -1.756}, "volume_above_measured_percent": -5.3, "magnetic_order": "ferromagnetic, undecided", "vCPU_hours": 0.85, "longest_run": "Our DFT code, LDA single point (22 atoms, 256 k-points, spin-polarised): 49 s on 16 vCPUs (Intel Xeon)"}], "GGAs": [{"method": "BLYP", "program": "our DFT code", "values": {"formation energy": -1.658}, "volume_above_measured_percent": 11.4, "magnetic_order": "ferromagnetic, undecided", "vCPU_hours": 0.84, "longest_run": "Our DFT code, BLYP single point (22 atoms, 196 k-points, spin-polarised): 78 s on 16 vCPUs (AMD EPYC)"}, {"method": "PBE", "program": "our DFT code", "values": {"formation energy": -1.541}, "volume_above_measured_percent": 5.6, "magnetic_order": "ferromagnetic, undecided", "vCPU_hours": 1.2, "longest_run": "Our DFT code, PBE single point (44 atoms, 144 k-points, spin-polarised): 82 s on 16 vCPUs (AMD EPYC)"}, {"method": "PBEsol", "program": "our DFT code", "values": {"formation energy": -1.575}, "volume_above_measured_percent": -0.9, "magnetic_order": "ferromagnetic, undecided", "vCPU_hours": 0.87, "longest_run": "Our DFT code, PBEsol single point (44 atoms, 64 k-points, spin-polarised, light settings): 66 s on 16 vCPUs (AMD EPYC)"}, {"method": "revPBE", "program": "our DFT code", "values": {"formation energy": -1.442}, "volume_above_measured_percent": 10.1, "magnetic_order": "ferromagnetic, undecided", "vCPU_hours": 1.3, "longest_run": "Our DFT code, revPBE single point (44 atoms, 144 k-points, spin-polarised): 87 s on 16 vCPUs (AMD EPYC)"}, {"method": "RPBE", "program": "our DFT code", "values": {"formation energy": -1.443}, "volume_above_measured_percent": 11.6, "magnetic_order": "antiferromagnetic, undecided", "vCPU_hours": 0.63, "longest_run": "Our DFT code, RPBE single point with band energies (22 atoms, 196 k-points, bands at 118 k-points, spin-polarised): 42 s on 16 vCPUs (AMD EPYC)"}], "GGAs with dispersion forces": [{"method": "BEEF-vdW", "program": "VASP 6.6.1", "values": {"formation energy": -1.603}, "volume_above_measured_percent": 7.6, "magnetic_order": "ferromagnetic, undecided"}, {"method": "optB86b-vdW", "program": "VASP 6.6.1", "values": {"formation energy": -1.687}, "volume_above_measured_percent": 0.3, "magnetic_order": "ferromagnetic, undecided"}, {"method": "optB88-vdW", "program": "VASP 6.6.1", "values": {"formation energy": -1.758}, "volume_above_measured_percent": 1.7, "magnetic_order": "ferromagnetic, undecided"}, {"method": "PBE+D3", "program": "our DFT code", "values": {"formation energy": -1.552}, "volume_above_measured_percent": 0.4, "magnetic_order": "ferromagnetic, undecided", "vCPU_hours": 0.83, "longest_run": "Our DFT code, PBE+D3 relaxation (22 atoms, 256 k-points, spin-polarised, 4 steps): 36 s on 16 vCPUs (AMD EPYC)"}, {"method": "rev-vdW-DF2", "program": "VASP 6.6.1", "values": {"formation energy": -1.674}, "volume_above_measured_percent": 1.1, "magnetic_order": "ferromagnetic, undecided"}, {"method": "revPBE+D3", "program": "our DFT code", "values": {"formation energy": -1.45}, "volume_above_measured_percent": -0.2, "magnetic_order": "ferromagnetic, undecided", "vCPU_hours": 1.0, "longest_run": "Our DFT code, revPBE+D3 single point (11 atoms, 512 k-points, spin-polarised): 88 s on 16 vCPUs (Intel Xeon)"}, {"method": "rVV10", "program": "VASP 6.6.1", "values": {"formation energy": -1.707}, "volume_above_measured_percent": 2.8, "magnetic_order": "ferromagnetic, undecided"}, {"method": "vdW-DF-cx", "program": "VASP 6.6.1", "values": {"formation energy": -1.633}, "volume_above_measured_percent": -0.9, "magnetic_order": "ferromagnetic, undecided"}, {"method": "vdW-DF2", "program": "VASP 6.6.1", "values": {"formation energy": -1.833}, "volume_above_measured_percent": 10.3, "magnetic_order": "ferromagnetic, undecided"}, {"method": "vdW-DF3-opt2", "program": "VASP 6.6.1", "values": {"formation energy": -1.7}, "volume_above_measured_percent": 0.2, "magnetic_order": "ferromagnetic, undecided"}], "meta-GGAs": [{"method": "LAK", "program": "VASP 6.6.1", "values": {"formation energy": -1.897}, "volume_above_measured_percent": 4.4, "magnetic_order": "ferrimagnetic, undecided"}, {"method": "MS2", "program": "VASP 6.6.1", "values": {"formation energy": -1.651}, "volume_above_measured_percent": 1.7, "magnetic_order": "ferrimagnetic, undecided"}, {"method": "revTPSS", "program": "VASP 6.6.1", "notes": ["In our tests this functional took one or more elements, which it isn't run on, to energies that seem too low by over 0.1 eV per atom. A compound could do the same."], "values": {"formation energy": -1.524}, "volume_above_measured_percent": 2.4, "magnetic_order": "ferromagnetic, undecided"}, {"method": "r²SCAN", "program": "our DFT code", "values": {"formation energy": -1.778, "cohesive energy": 4.48}, "volume_above_measured_percent": 1.7, "magnetic_order": "ferrimagnetic, undecided", "vCPU_hours": 1.6, "longest_run": "Our DFT code, r²SCAN single point with band energies (11 atoms, 400 k-points, bands at 184 k-points, spin-polarised): 44 s on 16 vCPUs (Intel Xeon)"}, {"method": "r²SCAN", "program": "VASP 6.6.1", "values": {"formation energy": -1.78, "cohesive energy": 4.46}, "volume_above_measured_percent": 1.7, "magnetic_order": "ferrimagnetic, undecided"}, {"method": "r²SCAN+D3", "program": "our DFT code", "values": {"formation energy": -1.785}, "volume_above_measured_percent": -0.6, "magnetic_order": "ferrimagnetic, undecided", "vCPU_hours": 1.5, "longest_run": "Our DFT code, r²SCAN+D3 single point with band energies (11 atoms, 512 k-points, bands at 184 k-points, spin-polarised): 48 s on 16 vCPUs (AMD EPYC)"}, {"method": "r²SCAN+D4", "program": "our DFT code", "values": {"formation energy": -1.791}, "volume_above_measured_percent": 0.1, "magnetic_order": "ferrimagnetic, undecided", "vCPU_hours": 1.7, "longest_run": "Our DFT code, r²SCAN+D4 single point (22 atoms, 64 k-points, spin-polarised, light settings): 70 s on 16 vCPUs (Intel Xeon)"}, {"method": "r²SCAN+rVV10", "program": "our DFT code", "values": {"formation energy": -1.814, "cohesive energy": 4.62}, "volume_above_measured_percent": -1.0, "magnetic_order": "ferrimagnetic, undecided", "vCPU_hours": 1.8, "longest_run": "Our DFT code, r²SCAN+rVV10 single point with band energies (11 atoms, 512 k-points, bands at 20 k-points, spin-polarised): 74 s on 16 vCPUs (Intel Xeon)"}, {"method": "SCAN", "program": "VASP 6.6.1", "values": {"formation energy": -1.811}, "volume_above_measured_percent": 0.9, "magnetic_order": "ferrimagnetic, undecided"}], "functionals with a Hubbard U": [{"method": "r²SCAN+U", "program": "our DFT code", "is_fitted_to_such_measurements": true, "notes": ["The reference energies of O₂, F₂, Cl₂ and each metal with a U, and most values of U, were fitted to measured formation enthalpies, which may have included this crystal's."], "values": {"formation energy": -1.814}, "volume_above_measured_percent": 1.4, "magnetic_order": "ferrimagnetic, undecided", "vCPU_hours": 1.6, "longest_run": "Our DFT code, r²SCAN+U search for the lowest filling of the orbitals (11 atoms, 16 k-points, spin-polarised, light settings): 90 s on 4 vCPUs (AMD EPYC)"}], "hybrid functionals": [{"method": "B3LYP", "program": "our DFT code", "values": {"formation energy": -1.787}, "volume_above_measured_percent": 7.1, "magnetic_order": "ferrimagnetic, undecided", "vCPU_hours": 19, "longest_run": "Our DFT code, B3LYP relaxation (11 atoms, 75 k-points, spin-polarised, 6 steps): 20 min on 16 vCPUs (Intel Xeon)"}, {"method": "HSE06", "program": "our DFT code", "values": {"formation energy": -1.686}, "volume_above_measured_percent": 2.3, "magnetic_order": "ferrimagnetic, undecided", "vCPU_hours": 13, "longest_run": "Our DFT code, PBEsol+U search for the lowest filling of the orbitals (11 atoms, 16 k-points, spin-polarised, light settings): 5.9 min on 4 vCPUs (Intel Xeon)"}, {"method": "HSE06+D3", "program": "our DFT code", "values": {"formation energy": -1.706}, "volume_above_measured_percent": -4.1, "magnetic_order": "ferrimagnetic, undecided", "vCPU_hours": 7.3, "longest_run": "Our DFT code, PBEsol+U search for the lowest filling of the orbitals (11 atoms, 16 k-points, spin-polarised, light settings): 5.5 min on 4 vCPUs (Intel Xeon)"}, {"method": "HSEsol", "program": "our DFT code", "values": {"formation energy": -1.721}, "volume_above_measured_percent": -2.0, "magnetic_order": "ferrimagnetic, undecided", "vCPU_hours": 30, "longest_run": "Our DFT code, HSEsol relaxation (11 atoms, 75 k-points, spin-polarised, 5 steps): 16 min on 16 vCPUs (Intel Xeon)"}, {"method": "PBE0", "program": "our DFT code", "values": {"formation energy": -1.704}, "volume_above_measured_percent": 2.2, "magnetic_order": "ferrimagnetic, undecided", "vCPU_hours": 14, "longest_run": "Our DFT code, PBEsol+U search for the lowest filling of the orbitals (11 atoms, 16 k-points, spin-polarised, light settings): 5.9 min on 4 vCPUs (Intel Xeon)"}, {"method": "r²SCAN0", "program": "our DFT code", "values": {"formation energy": -1.908}, "volume_above_measured_percent": 0.3, "magnetic_order": "ferrimagnetic, undecided", "vCPU_hours": 16, "longest_run": "Our DFT code, r²SCAN0 relaxation (11 atoms, 75 k-points, spin-polarised, 5 steps): 6.5 min on 16 vCPUs (Intel Xeon)"}, {"method": "r²SCANh", "program": "our DFT code", "values": {"formation energy": -1.823}, "volume_above_measured_percent": 1.2, "magnetic_order": "ferrimagnetic, undecided", "vCPU_hours": 15, "longest_run": "Our DFT code, r²SCANh relaxation (11 atoms, 75 k-points, spin-polarised, 5 steps): 11 min on 16 vCPUs (AMD EPYC)"}]}, "without_a_value": [{"methods": ["AM05 in VASP"], "why": "It ran, and gave no value of this that we count. Its report says: Elemental O couldn't be calculated in AM05, so there is no formation energy."}, {"methods": ["OFR2 in VASP"], "why": "Our set-up doesn't run it."}]}